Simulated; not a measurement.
{"step": "Co(acac)2* + H* → Co(acac)* + Hacac*", "abbreviations": {"Hacac": "acetylacetone (enol), C5H8O2", "acac": "acetylacetonate, C5H7O2"}, "face": "Co(0001)", "about": "Part of a network of reactions for the thermal atomic layer deposition of Co on itself. The slab was cut from the crystal at rev-vdW-DF2's lattice (a = 2.478, c = 4.003 Å), and is 6.0 Å thick, with its lowest 50% of atoms held. It's a magnet in rev-vdW-DF2, with up to 1.7 μB on an atom, and the learned potentials that proposed its structures take no spin. In rev-vdW-DF2's tests of this slab with Cl, CO and an adatom, a finer k-mesh than the energies' moved an energy of adsorption by up to 0.02 eV (1.2%), a wider cell (where the site was the same) by 0.01 eV (0.7%), and more held layers by 0.02 eV (0.9%), where the percentages are of those energies' mean size. r²SCAN+rVV10 makes the clean slab a stronger magnet than rev-vdW-DF2 does (1.80 μB an atom against 1.67), and can stand apart on it: counted from CH₄ and H₂, it puts a C atom 0.67 eV higher, against at most 0.13 on the pure metals without spin.", "method": "Plane-wave PAW DFT in our DFT code. rev-vdW-DF2 made the structures and vibrations, from starts that learned potentials proposed, and r²SCAN+rVV10, optB88-vdW and RPBE are single points on those structures. optB88-vdW is close kin to rev-vdW-DF2, so their agreement shows little, and RPBE has no dispersion, so it binds large fragments too weakly. A star marks what is adsorbed. Each fragment is alone in its cell on a clean face, where a film that grows is crowded and rough. Energies are electronic, with no zero-point energy unless they say so. The slab is Co100, with its lowest 50 atoms held, in a cell of 1.33 nm² by 22.5 Å, with a dipole correction. Its k-mesh is 2×2 shifted for structures and 2×2 shifted for energies, which are extrapolated from a Gaussian smearing of 0.2 eV. Each energy had a search for lower electronic states. rev-vdW-DF2's also tested for a magnet, and the other methods have spin only where it found one. Wavenumbers are with the slab held still, so by the reduced mass the stretch of a bond to one of its atoms is too low, by up to about half where that atom is much the lighter. Reactants and products are each at their lowest found, and apart, from runs that aren't among those timed here. For a metal complex that any cycle doses, a whole silane, H2, O2, O3 and N2O, that is only among the forms in which it lands from the gas. Atoms count as bonded within 1.22 times the sum of their covalent radii plus 0.1 Å, and hollows of different stacking aren't told apart.", "search": "The learned potential PET-MAD began 32 scans, and refined the lowest. Another learned potential climbed from 32 copies of the lowest tops. DFT tried 1 of the lowest paths, and a lower one may exist. Moves between sites and conformers are taken to be faster than the step. One calculator jumped between all these structures, which is the likely cause of any warning on its trajectory's energy.", "known_errors": ["Against 15 barriers of small molecules on Ru, Rh, Ir and NiAl, derived from measurements (three are those of functionals that match molecular beams, one of them RPBE), the mean absolute error was 0.41 eV (46% of the mean size) in rev-vdW-DF2, 0.50 (55%) in r²SCAN+rVV10, 0.35 (39%) in optB88-vdW and 0.16 (18%) in RPBE. On average rev-vdW-DF2 put the 7 from the gas 0.56 eV (77%) too low, the 5 splittings on the surface 0.29 eV (31%) too low and the 3 recombinations 0.28 eV (22%) too high. In rev-vdW-DF2, 29 differences between them of over 0.2 eV (0.87 on average) were 58% off, and 86% had the right sign. So rev-vdW-DF2 missed our pass mark (0.2 eV and 25%, with differences under 50% off and 85% right in sign). RPBE met it. Trends between faces are barely tested. No measured case had a halogen, a precursor or a large ligand, or was on Mo or a silicide.", "In all 26 whole reactions that were checked against tabulated enthalpies (of metal halides, carbonyls and RuO₄), all four methods put the way from the gaseous precursor to the film too far uphill, by a mean 1.6 to 1.9 eV a molecule (47% to 57% of the mean size). Their spread doesn't show this error, and how it's shared among the steps is unknown.", "A random 162 steps were searched again on PET-MAD alone, about three times as hard and from another seed. In rev-vdW-DF2 its top was over 0.1 eV lower (about 14% of a typical barrier) in 24, and that much higher in 11. Only 10 of the lower ones were converged saddles that lead to the products, and those were at most 0.5 eV lower.", "As a test of the program alone, VASP made r²SCAN+rVV10 single points on the same structures for 1099 steps of smaller fragments without spin. Its barriers differed from our DFT code's by a mean 0.004 eV (0.6% of their mean size), and by at most 0.03."], "outcome": "On the lowest proposed path DFT couldn't converge this step's saddle, so the barrier is only an estimate, which may be too high or too low. The top is no stationary point: DFT relaxed it with its reacting coordinates held where PET-MAD's path was highest, and with springs on any other bond within the adsorbate that was about to part. ", "reaction_energy_eV": {"rev-vdW-DF2": 0.85, "r²SCAN+rVV10": 0.94, "optB88-vdW": 0.96, "RPBE": 0.6, "range": "0.36 eV, 43% of their mean size (0.11 eV without RPBE)", "signs": "agree"}, "in_rev-vdW-DF2": {"apart": {"Co(acac)2*": "Co to 2 Co; C to 1 Co (×5); O to 1 Co (×3)", "H*": "H to 3 Co", "Co(acac)*": "Co to 4 Co; C to 1 Co (×2); O to 2 Co; C to 3 Co", "Hacac*": "C to 1 Co (×2); O to 2 Co; C to 2 Co"}, "at_the_top": {"bonds_to_the_slab_Å": {"Co1–Co(s)": [2.27, 2.38, 2.7], "C8–Co(s)": [2.2, 2.3], "C10–Co(s)": [2.03], "O15–Co(s)": [2.02], "C20–Co(s)": [2.04], "O21–Co(s)": [2.06, 2.12], "C22–Co(s)": [2.19, 2.29], "C24–Co(s)": [1.98]}, "own_bonds_Å": {"C2–C6": 1.51, "Co1–O7": 1.9, "C6–O7": 1.29, "C6–C8": 1.47, "C8–C10": 1.48, "C10–C11": 1.51, "Co1–O15": 2.02, "C10–O15": 1.37, "C16–C20": 1.51, "C20–O21": 1.38, "C20–C22": 1.46, "C22–C24": 1.46, "C24–C25": 1.51, "C24–O29": 1.43}, "bader_charge_e": -1.1, "bader_charges_e": {"Co1": 0.77, "C2": 0.01, "C6": 0.71, "O7": -1.11, "C8": -0.23, "C10": 0.45, "C11": 0.03, "O15": -1.05, "C16": 0.03, "C20": 0.45, "O21": -1.09, "C22": -0.15, "C24": 0.34, "C25": 0.02, "O29": -1.06}, "work_function_eV": {"clean": 5.22, "with_it": 3.95}, "d_band_centre_of_the_bonded_atoms_when_clean_eV": -1.39, "moment_of_the_cell_μB": {"clean": 165.6, "with_it": 165.16}, "largest_move_of_a_slab_atom_Å": 0.16, "wavenumbers_cm-1": "122i 63i 75 77 88 90 97 107 131 156 158 164 170 185 186 209 214 228 234 242 247 256 273 275 285 306 351 370 382 412 421 450 455 526 531 544 609 634 745 785 802 815 875 914 927 945 978 981 982 996 997 1011 1046 1070 1090 1147 1161 1168 1216 1271 1290 1335 1338 1342 1348 1371 1381 1405 1406 1408 1413 1419 1421 1422 1426 2872 2883 2895 2901 2913 2947 2971 2975 2981 2992 2999 3010 3013 3037 3666"}}, "notes": ["Whatever has over nine atoms other than H is in a wider cell than the rest. Each energy is taken against its own cell's clean slab."], "doubts": ["Some of these results are doubtful; see the notes after them."], "notes_on_the_results": {"doubts": ["Co(acac)2* changes the cell's moment by -1.5 μB in rev-vdW-DF2, but by +0.7 in r²SCAN+rVV10, so their magnetic states may differ.", "The top changes the cell's moment by -0.4 μB in rev-vdW-DF2, but by +2.3 in r²SCAN+rVV10, so their magnetic states may differ."]}, "run_times": ["a search for a fragment's poses with the learned potential PET-MAD (129 atoms): 3,472 s on 16 vCPUs (Intel Xeon).", "a search for a step's saddles with the learned potential PET-MAD (130 atoms): 4,126 s on 16 vCPUs (AMD EPYC).", "rev-vdW-DF2 search for a saddle and its ends in our DFT code, with the learned potential PET-MAD choosing the steps (130 atoms): 4,340 s on 16 vCPUs (AMD EPYC).", "rev-vdW-DF2 relaxation of a slab in our DFT code (100 atoms): 225 s on 16 vCPUs (AMD EPYC).", "rev-vdW-DF2 single point on a slab in our DFT code, with a search for lower electronic states, 3 runs (100 to 130 atoms): 259 to 387 s each on 16 vCPUs (AMD EPYC).", "r²SCAN+rVV10 single point on a slab in our DFT code, with a search for lower electronic states, 2 runs (100 to 130 atoms): 455 to 1,193 s each on 16 vCPUs (AMD EPYC).", "optB88-vdW single point on a slab in our DFT code, with a search for lower electronic states, 2 runs (100 to 130 atoms): 285 to 440 s each on 16 vCPUs (AMD EPYC).", "RPBE single point on a slab in our DFT code, with a search for lower electronic states, 2 runs (100 to 130 atoms): 281 to 360 s each on 16 vCPUs (AMD EPYC).", "searches for saddles and their ends with a learned potential, and not DFT (130 atoms): 30 s on one shared H100.", "rev-vdW-DF2 force constants of an adsorbate by finite differences in our DFT code, 5 runs (130 atoms): 1,793 to 5,886 s each on 16 vCPUs (AMD EPYC, Intel Xeon)."]}